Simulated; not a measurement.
{"formula": "Sr3ZnCoO6", "space_group": "P-1", "property": "effective masses", "method": {"name": "r²SCAN+U without spin–orbit coupling or phonons, as the bare bands' conductivity masses, averaged over each edge's carriers at 300 K", "program": "The DFT code and BoltzTraP2 26.3.1"}, "notes": ["A carrier's mass is the harmonic mean over directions.", "The distance to the next band is the least at one k-point, among the states within 0.1 eV of the edge.", "A density-of-states mass is that of one band with both spins which would hold as many carriers.", "The moments are held in their order, which a real crystal may have lost at 300 K. Another order, even of nearly the same energy, can halve or double a heavy mass.", "Values are capped at 50 mₑ. A heavier mass is only rough, and the interpolation's noise can make it far too light.", "These masses can depend strongly on the U, and with the same U two codes differed by a quarter in one of our tests. Real carriers in such a crystal may hop as small polarons, which are left out.", "The remaining notes are on the crystal's structure and ground state.", "The crystal's structure is within 0.1 Å of space group R-3c.", "In our tests on oxides, the gap in r²SCAN with a U missed measured ones by 0.5 eV on average, and was about as often too wide as too narrow.", "r²SCAN+U can choose the wrong magnetic order, or give one to a crystal that really has none."], "caution": "Some of these results are doubtful; see the notes after them.", "values": {"electron_mass_mₑ": 15, "electron_masses_by_direction_mₑ": {"at 16° from [110]": 6.8, "at 3° from [1−10]": 28, "along c": "over 50"}, "electron_density_of_states_mass_mₑ": 7.4, "effective_density_of_conduction_states_at_300_K_per_cm3": 5.1e+20, "conduction_bottom_at": "Γ", "distance_to_the_next_conduction_band_of_its_spin_eV": 0.0, "distance_to_the_conduction_bottom_of_the_other_spin_eV": 0.03, "hole_mass_mₑ": 3.4, "hole_masses_by_direction_mₑ": {"at 7° from [110]": 1.6, "at 23° from c": 6.8, "at 21° from [1−1−1]": 11}, "hole_density_of_states_mass_mₑ": 4.8, "effective_density_of_valence_states_at_300_K_per_cm3": 2.7e+20, "valence_top_at": "Γ", "distance_to_the_next_valence_band_of_its_spin_eV": 0.0, "distance_to_the_valence_top_of_the_other_spin_eV": 0.02}, "structure": {"cell": {"a": 6.544, "b": 9.124, "c": 9.517, "alpha": 90.36, "beta": 90.13, "gamma": 94.01}, "sites": [["Sr", "2i", 0.1135, 0.0669, 0.3179], ["Sr", "2i", 0.1153, 0.5699, 0.8174], ["Sr", "2i", 0.248, 0.749, 0.136], ["Sr", "2i", 0.2511, 0.2508, 0.6349], ["Sr", "2i", 0.3847, 0.4297, 0.3171], ["Sr", "2i", 0.3862, 0.9331, 0.8178], ["Zn", "2i", 0.2523, 0.249, 0.9985], ["Zn", "2i", 0.2501, 0.7499, 0.502], ["Co", "1a", 0, 0, 0], ["Co", "1e", 0.5, 0.5, 0], ["Co", "1f", 0.5, 0, 0.5], ["Co", "1g", 0, 0.5, 0.5], ["O", "2i", 0.0369, 0.3158, 0.4058], ["O", "2i", 0.0394, 0.8203, 0.9058], ["O", "2i", 0.0874, 0.6151, 0.3427], ["O", "2i", 0.0931, 0.1201, 0.8427], ["O", "2i", 0.2247, 0.4766, 0.0626], ["O", "2i", 0.226, 0.9792, 0.564], ["O", "2i", 0.2736, 0.0199, 0.0651], ["O", "2i", 0.2746, 0.5219, 0.5639], ["O", "2i", 0.4109, 0.8825, 0.343], ["O", "2i", 0.4149, 0.3863, 0.8406], ["O", "2i", 0.4621, 0.1827, 0.4057], ["O", "2i", 0.4626, 0.6849, 0.9083]], "relaxed_in": "r²SCAN+U (U = 2.3 eV on Co)", "starting_structure": "a calculated one from the Alexandria database"}, "ground_state": {"method": "r²SCAN+U", "program": "dft", "energy_above_hull_meV_per_atom": 0, "magnetic_order": "ferrimagnetic", "kind_of_order_is_decided_in_this_method": false}, "notes_on_the_results": {"notes": ["Electrons, whose edge lies at Γ: 6.82 mₑ at 16° from [110], 27.6 at 3° from [1−10] and 92 along c, with a harmonic mean of 15.5. Their density-of-states mass, that of one band with both spins which would hold as many carriers as all their valleys do, is 7.44 mₑ. At the edge's own wavevector, the next band of its spin lies 0.10 eV higher. Among the states within 0.1 eV of the edge, that vertical distance falls to zero. The other spin's edge lies about 0.03 eV higher.", "The gap of these bands, 1.66 eV, is well under HSE06's, 2.86, but HSE06 can overstate the gaps of such compounds, so either may be the nearer.", "The remaining notes are on the crystal's structure and ground state.", "The magnetic order is undecided, since the lowest states are too close to rank with confidence. Its opposed Co moments are equal, as in an antiferromagnet, and it counts as ferrimagnetic only because no symmetry relates their sites."], "on_the_method": {"known_error": "We have no test on magnets or on bands as narrow as its electrons' and holes', whose masses depend strongly on the functional and the U, and whose real carriers often hop as small polarons."}}, "run_times": {"this_property": ["r²SCAN+U single point with band energies, 10 runs (44 atoms, 64 k-points, spin-polarised): from 74 s (bands at 21 k-points) to 3.7 min (bands at 160 k-points) on 16 vCPUs (AMD EPYC), summing to 28 min.", "BoltzTraP2, band interpolation and Boltzmann transport (44 atoms, 35 bands, 618 irreducible k-points): 60 s on 4 vCPUs (AMD EPYC).", "Together these used 7.4 vCPU-hours."]}}